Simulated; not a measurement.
{"formula": "MgHgS2", "space_group": "R3m", "property": "Seebeck coefficient against doping and temperature", "of": {"carriers": "holes"}, "method": {"name": "Boltzmann equation at a constant relaxation time, on HSE06's bands with spin–orbit coupling, as our own script fitted them to its levels and r²SCAN's", "program": "The DFT code and BoltzTraP2 26.3.1", "known_error": "In our only tests with gaps over 1 eV in r²SCAN, on three oxides and TiCoSb, whose gaps reach 2.2 eV, it fell short of all 14 measured coefficients, typically by a third."}, "notes": ["BoltzTraP2 interpolated the bands from 236 k-points that symmetry leaves distinct, and misses further points near the edges by about 2 meV.", "Each mass is that of one parabolic band with as many holes and the same conductivity or Seebeck coefficient.", "The values without an axis are for grains of all orientations side by side.", "While one sign of carrier conducts, the coefficient depends on how the relaxation time changes with energy, and not on its length. The second set of values has scattering in proportion to the density of states, which in doped crystals missed measurements by more, nearly always falling short, and sometimes had the wrong sign.", "The highest power factor is sought among the dopings of 10¹⁷ to 10²¹ per cm³ that give the coefficient the carriers' own sign, and leave the Fermi level within 0.5 eV of the gap.", "Doping only moves the Fermi level in the static crystal's bands, which is crude at 10²¹ per cm³. Phonon drag and polarons are left out, and whether the crystal can be so doped or so heated isn't calculated."], "caution": "Some of these results are doubtful; see the notes after them.", "structure": {"cell": {"a": 4.107, "c": 19.958}, "sites": [["Mg", "3a", 0, 0, 0], ["Hg", "3a", 0, 0, 0.4967], ["S", "3a", 0, 0, 0.3685], ["S", "3a", 0, 0, 0.8772]], "relaxed_in": "r²SCAN", "starting_structure": "a calculated one from the Alexandria database"}, "values": {"net_doping_per_cm3": [1e+18, 1e+19, 1e+20, 1e+21], "seebeck_coefficient_microvolt_per_K": {"300 K": [586, 389, 198, 53], "600 K": [668, 470, 274, 97], "900 K": [713, 514, 317, 132]}, "seebeck_coefficient_with_scattering_by_density_of_states_microvolt_per_K": {"300 K": [539, 341, 153, 43], "600 K": [626, 428, 235, 76], "900 K": [675, 478, 282, 104]}, "seebeck_coefficient_by_axis_microvolt_per_K": {"a": {"300 K": [588, 390, 199, 53], "600 K": [669, 471, 275, 96], "900 K": [713, 514, 317, 130]}, "c": {"300 K": [557, 359, 167, 34], "600 K": [635, 437, 243, 104], "900 K": [714, 517, 324, 185]}}, "conductivity_over_relaxation_time_1e18_per_ohm_m_s": {"300 K": [0.033, 0.33, 3.3, 28], "600 K": [0.03, 0.3, 3.0, 26], "900 K": [0.028, 0.28, 2.8, 25]}, "conductivity_over_relaxation_time_by_axis_1e18_per_ohm_m_s": {"a": {"300 K": [0.047, 0.47, 4.7, 40], "600 K": [0.044, 0.44, 4.3, 38], "900 K": [0.04, 0.4, 4.0, 36]}, "c": {"300 K": [0.0056, 0.055, 0.51, 2.3], "600 K": [0.0039, 0.039, 0.37, 2.4], "900 K": [0.0033, 0.033, 0.32, 2.8]}}, "undoped_seebeck_coefficient_microvolt_per_K": {"900 K": -618}, "undoped_seebeck_coefficient_with_scattering_by_density_of_states_microvolt_per_K": {"900 K": -917}, "undoped_seebeck_coefficient_by_axis_microvolt_per_K": {"a": {"900 K": -520}, "c": {"900 K": -930}}, "undoped_conductivity_over_relaxation_time_1e18_per_ohm_m_s": {"900 K": 0.00021}, "undoped_conductivity_over_relaxation_time_by_axis_1e18_per_ohm_m_s": {"a": {"900 K": 0.00024}, "c": {"900 K": 0.00015}}, "undoped_carriers_of_each_sign_per_cm3": {"900 K": 1200000000000000.0}, "fermi_level_below_the_valence_band_top_eV": {"300 K": [-0.11, -0.05, 0.02, 0.16], "600 K": [-0.28, -0.16, -0.03, 0.15], "900 K": [-0.47, -0.29, -0.1, 0.13]}, "conductivity_mass_in_electron_masses": {"300 K": [0.86, 0.86, 0.86, 1.0], "600 K": [0.93, 0.93, 0.94, 1.1], "900 K": [1.0, 1.0, 1.0, 1.1]}, "seebeck_mass_in_electron_masses": {"300 K": [2.1, 2.1, 2.0, 1.8], "600 K": [1.9, 1.9, 1.9, 1.7], "900 K": [1.8, 1.8, 1.8, 1.7]}, "highest_power_factor_over_relaxation_time_1e10_W_per_m_K2_s": {"300 K": 14, "600 K": 30, "900 K": 45}, "doping_at_that_power_factor_per_cm3": {"300 K": 2e+20, "600 K": 4e+20, "900 K": 6e+20}, "seebeck_coefficient_at_that_power_factor_microvolt_per_K": {"300 K": 146, "600 K": 162, "900 K": 166}, "gap_of_these_bands_eV": 1.68}, "ground_state": {"method": "r²SCAN", "program": "dft", "energy_above_hull_meV_per_atom": 40, "magnetic_order": "none"}, "notes_on_the_results": {"notes": ["The bands are r²SCAN's, corrected by a fit to HSE06's own levels at 59 k-points. Near the edges the fit misses a point that is left out of it by about 3 meV, on average.", "The bands have a gap of 1.68 eV, against a gap of 1.10 eV in r²SCAN with spin–orbit coupling.", "Within 0.3 eV of their top, the valence bands have maxima at Γ (one valley, shared by 2 bands).", "The undoped values hang on the gap, and the coefficient above all on the assumption that electrons and holes have the same relaxation time. At 900 K they hold only for a perfect crystal, since a real one's defects can outnumber so few carriers. At 900 K the coefficient can be tens of μV/K off, since the sums count no state over 18 kT from the Fermi level. At 300 and 600 K the gap is too wide for the sums to give them.", "The remaining notes are on the crystal's structure and ground state.", "Another structure of this formula, one from Alexandria in space group Pna2_1, lies 5 meV per atom below the crystal.", "Without spin–orbit coupling, a narrow gap in r²SCAN of a compound of Sb, Te, Hg or Tl can be too wide as well as too narrow."]}, "run_times": {"this_property": ["r²SCAN+SOC single point with band energies, 6 runs (4 atoms, 108 k-points): from 8 s (bands at 5 k-points) to 18 s (bands at 81 k-points) on 4 vCPUs (AMD EPYC), summing to 69 s.", "r²SCAN+SOC single point with band energies (4 atoms, 108 k-points, bands at 102 k-points): 10 s on 16 vCPUs (AMD EPYC).", "Gaussian-process model of a hybrid's correction to the bands, 3 runs: 1 s each on 4 vCPUs (AMD EPYC), summing to 3 s.", "HSE06+SOC single point with band energies, 2 runs (4 atoms, 108 k-points, light settings): 89 s (bands at 19 k-points) and 91 s (bands at 24 k-points) on 16 vCPUs (AMD EPYC).", "BoltzTraP2, band interpolation and Boltzmann transport (4 atoms, 8 bands, 236 irreducible k-points): 23 s on 4 vCPUs (AMD EPYC).", "BoltzTraP2, band interpolation and search for valleys (4 atoms, 8 bands, 236 irreducible k-points): 29 s on 4 vCPUs (AMD EPYC).", "Together these used 59 vCPU-minutes."]}}